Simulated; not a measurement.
{"formula": "ScPtSb", "space_group": "F-43m", "property": "surface energy and band edges", "of": {"face": "(1 1 0)", "termination": "ScPtSb, with ScPtSb at 2.25 Å beneath it as cut"}, "method": {"name": "r²SCAN on a slab, with HSE06 for the band edges that are marked so", "program": "dft", "known_error": "In our tests on ten faces, ionisation energies were on average 0.4 eV off in HSE06 and 0.8 in r²SCAN, and up to 1.1 and 1.7 too low (MgO), and seven faces' affinities 0.3 and 0.4 eV off on average, and up to 0.9 and 1.2; the surface energy is untested."}, "notes": ["The band edges are the crystal's own, and leave out the face's states in the gap.", "The cut breaks 14.0 Sc–Sb (3.18 Å), 7.0 Pt–Sb (2.75 Å) and 7.0 Sc–Pt (2.75 Å) bonds per nm², for the two new faces together.", "The slab is bare and stoichiometric. A learned potential (PET-OMat) chose its cut and starting positions, from which r²SCAN relaxed it, with its middle held. A reconstruction may have been missed.", "The remaining notes are on the crystal's structure and ground state.", "With spin–orbit coupling a gap in r²SCAN is usually too narrow, so it needn't be nearer the real one than the gap without."], "caution": "Some of these results are doubtful; see the notes after them.", "values": {"surface_energy_J_per_m2": 1.35, "ionisation_energy_eV": 4.06, "electron_affinity_eV": 3.31, "ionisation_energy_hse06_eV": 4.06, "electron_affinity_hse06_eV": 3.12, "gap_at_face_eV": 0.17, "filled_surface_states_above_valence_top_eV": 0.11, "empty_surface_states_below_conduction_bottom_eV": 0.48, "tensile_surface_stress_averaged_over_directions_N_per_m": 1.3, "outer_atoms_move_out_from_slab_middle_A": {"Sc": -0.1, "Pt": -0.2, "Sb": 0.18}}, "structure": {"cell": {"a": 6.352}, "sites": [["Sc", "4a", 0, 0, 0], ["Pt", "4c", 0.25, 0.25, 0.25], ["Sb", "4b", 0.5, 0.5, 0.5]], "relaxed_in": "r²SCAN", "starting_structure": "a calculated one from the Materials Project", "slab": {"atoms": 30, "thickness_A": 22.5, "surface_cell": {"a": 4.49, "b": 6.35, "gamma": 90.0}}}, "ground_state": {"method": "r²SCAN", "program": "dft", "energy_above_hull_meV_per_atom": 0, "magnetic_order": "none"}, "notes_on_the_results": {"notes": ["HSE06 was run on a mesh that is coarse for a slab with no gap, so its band edges are less sure.", "The values leave out spin–orbit coupling, which takes the crystal's gap from 0.75 to 0.59 eV, and can move both band edges.", "The remaining notes are on the crystal's structure and ground state.", "Without spin–orbit coupling, a narrow gap in r²SCAN of a compound of Sb, Te, Hg or Tl can be too wide as well as too narrow."]}, "run_times": {"this_property": ["The learned potential PET-OMat, first guess at the structure, which DFT may not use (3 atoms): 12 s on 4 vCPUs (AMD EPYC).", "The learned potential PET-OMat, screening and relaxations of candidate slabs, 4 runs (at most 128 atoms): from 20 s (1 face) to 60 s (8 faces) on 16 vCPUs, summing to 2.4 min.", "r²SCAN relaxation in a fixed cell, 11 runs (cell with vacuum): from 16 s (15 atoms, 25 k-points, 5 steps) to 2.4 min (66 atoms, 9 k-points, 6 steps) on 16 vCPUs (AMD EPYC), summing to 10 min.", "r²SCAN single point, 16 runs: from 26 s (15 atoms, 169 k-points, cell with vacuum) to 5.0 min (66 atoms, 49 k-points, cell with vacuum) on 16 vCPUs (AMD EPYC), summing to 21 min.", "r²SCAN single point, 14 runs: from 11 s (3 atoms, 490 k-points) to 84 s (3 atoms, 3,393 k-points) on 4 vCPUs (AMD EPYC), summing to 9.6 min.", "r²SCAN single point with band energies, 3 runs (cell with vacuum): from 93 s (42 atoms, 81 k-points, bands at 16 k-points) to 4.5 min (66 atoms, 16 k-points, bands at 20 k-points) on 16 vCPUs (AMD EPYC), summing to 7.8 min.", "r²SCAN single point with band energies, 2 runs (3 atoms, bands at 1 k-point): 5 s (7×7×7 k-mesh) and 6 s (6×6×6 k-mesh) on 4 vCPUs (AMD EPYC).", "HSE06 single point (3 atoms, 6×6×6 k-mesh): 8 s on 16 vCPUs (Intel Xeon).", "HSE06 single point, 4 runs (cell with vacuum): from 6.0 min (15 atoms, 25 k-points) to 93 min (48 atoms, 6 k-points) on 16 vCPUs (AMD EPYC), summing to 2.6 h.", "Together these used 54 vCPU-hours.", "These runs were for 6 cuts of its faces together."]}}